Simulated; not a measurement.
{"formula": "CaY5In3", "space_group": "P6_3/mcm", "property": "orbital make-up of the electronic states", "method": {"name": "r²SCAN, with Löwdin's projections of the states", "program": "our DFT code", "known_error": "In our tests on 61 crystals, our DFT code and VASP agreed within 0.05 eV on a centre and 1 point on a share nine times in ten, but another choice of orbitals often changes a share by 10 to 60% of itself, and typically moves a centre by 0.1 eV, or by 0.3 for an early metal's d and 0.7 for a metal's p."}, "notes": ["Our DFT code projects the states on free atoms' orbitals, made orthogonal by Löwdin's method, and our own script averages over energy, so counts and shares are approximate.", "A shell's centre is the mean energy of the middle 80% of its filled states, over all its element's atoms, and its marks are the means around their 10% and 90% points. Its count includes its share of the bonds, so a formally empty shell has one too.", "Energies are from the Fermi level, and states are counted down to −17 eV. A shell may have gaps between its marks, so its centre is a mean and needn't be a level. Weight in a distant band can pull a mark far out, and the centre too.", "Densities of states are of both spins, and are converged to about 5%, except beside narrow peaks and in dips. Those at the Fermi level are averaged over about 0.1 eV, so beside a steep edge they take in its tail.", "The rest of the states lies in shells that aren't named, such as most elements' outer s, or in no orbital, as between the atoms. Most metals' empty p shells aren't projected on, so their neighbours' counts and shares take in part of that weight.", "The empty d shell of Ca is projected on for the shares, and not for the counts.", "The d shells of Ca and Y are wide enough to take in part of the neighbours' states, so their weight in the filled states and at the Fermi level can be too high.", "These states are calculated without spin–orbit coupling, which would split In 5p.", "The remaining notes are on the crystal's structure and ground state.", "r²SCAN can give a metal moments that are too large, or that the real one lacks, and can choose the wrong order."], "caution": "The crystal's structure or ground state is in some doubt; see the notes after the results.", "structure": {"cell": {"a": 9.345, "c": 6.812}, "sites": [["Ca", "2b", 0, 0, 0], ["Y", "4d", "1/3", "2/3", 0], ["Y", "6g", 0.3305, 0, 0.25], ["In", "6g", 0.6623, 0, 0.25]], "relaxed_in": "r²SCAN", "starting_structure": "a calculated one from the Open Quantum Materials Database"}, "values": {"filled_shells": {"Y 4d": {"electrons_per_atom": 2.0, "centre_eV": -1.41, "lower_mark_eV": -4.4, "upper_mark_eV": -0.3}, "In 5s": {"electrons_per_atom": 1.2, "centre_eV": -5.65, "lower_mark_eV": -6.4, "upper_mark_eV": -4.1}, "In 5p": {"electrons_per_atom": 2.7, "centre_eV": -1.6, "lower_mark_eV": -3.0, "upper_mark_eV": -0.7}}, "states_at_the_fermi_level_per_eV_per_atom": 0.39, "mean_states_per_eV_per_atom_in_ranges_from_the_fermi_level": {"−1.5 to 0 eV": 0.86, "−0.3 to 0 eV": 0.57, "0 to 0.3 eV": 0.59, "0 to 1.5 eV": 0.86}, "shares_at_the_fermi_level_percent": {"Y 4d": 79, "In 5p": 11, "Ca 3d": 4, "the rest": 6}, "states_at_the_fermi_level_per_eV_per_atom_of_its_element": {"Ca 3d": 0.13, "Y 4d": 0.56, "In 5s": 0.004, "In 5p": 0.13}}, "ground_state": {"method": "r²SCAN", "program": "our DFT code", "energy_above_hull_meV_per_atom": 0, "magnetic_order": "ferromagnetic", "kind_of_order_is_decided_in_this_method": false}, "notes_on_the_results": {"notes": ["Within 1.5 eV of the Fermi level the density of states, per eV and atom and averaged over about 0.1 eV, is highest (1.51) at −0.85 eV. It stays above half of that from −1.63 to −0.68 eV, which reaches beyond those 1.5 eV. Within 1.5 eV of the Fermi level it is lowest (0.39) at the Fermi level.", "The remaining notes are on the crystal's structure and ground state.", "The magnetic order is undecided, since the lowest states are too close to rank with confidence.", "A distortion to a lower symmetry shifts atoms by up to 0.06 Å, which is averaged out in the structure that is given."]}, "run_times": {"this_property": ["Our DFT code, r²SCAN single point with density of states, 2 runs (36 atoms, 75 k-points, 320-point k-mesh for the density of states, spin-polarised): 8.1 to 8.7 min each on 16 vCPUs (AMD EPYC).", "Of these, the runs added for the analysis of the shells (methods run: r²SCAN) used 2.3 vCPU-hours.", "Of these, the runs added for the analysis of the Fermi level (methods run: r²SCAN) used 2.1 vCPU-hours.", "A calculation may also rest on runs that weren't added for it."]}}